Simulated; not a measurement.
{"material": "amorphous Sb₄₀Se₆₀", "family": "selector and phase-change alloys", "design": {"base": "Se", "second": "Sb", "second_percent": 40, "third": null, "third_percent": 0, "fourth": null, "fourth_percent": 0}, "nominal_atomic_percent": {"Sb": 40.0, "Se": 60.0}, "method": "One cell of this glass, which learned potentials quenched from the melt and DFT then relaxed. One cell's values scatter about the glass's. The melts were cooled under a load, which was chosen to bring six trial glasses near their measured densities. So fast a quench leaves more disorder than a real glass has, and the composition may really crystallise or unmix. VASP then calculated the cells in r²SCAN+rVV10 at one k-point, without spin. A cell counts as relaxed if no force is over 0.15 eV/Å. A learned potential proposes how the ions follow a strain or a field, and directions in which it slides are pinned. That can leave one cell's modulus a fifth too high. The moduli are Voigt's averages, an upper bound. Neighbours are counted within 0.4 Å of the sum of their covalent radii but not across four-membered rings, and their means are over the atoms. The mean bond length averages each kind of bond's median. The formation energy is from the elements' crystals and molecules, whose runs had their own cutoff and k-meshes, with no correction. The electrons' responses are plain r²SCAN's. The spectrum is of independent electrons on a finer mesh, with the empty bands raised by HSE06's shift. Tauc's line is fitted where α is 100,000 to 400,000 per cm. The index is at 1550 nm, from that spectrum alone. The index leaves out the defects' absorption, below the Tauc gap or under 0.25 eV in r²SCAN. A nearly gapless cell's index can be a fifth from the others'.", "check_against_measurements": {"summary": "Against measurements on chalcogenide films and glasses, this method's mean error, and its root-mean-square error in a change, were: density 3% low and 4% (32 cases, and 1 with no value); Young's modulus 14% low and 20% (32 cases); index 7% high and 11% (18 cases); dielectric constant κ 4% high and 24% (8 cases, and 2 with no value); Tauc gap 22% low and 29% (27 cases). Over amorphous materials of all sorts, they were 1% high and 2% for 50 bond lengths, and 1% high and 13% for 53 coordination numbers. Between like materials the Tauc gap did no better than predicting no change. There were too few cases to judge dielectric constant κ. No formation energy or thermal conductivity was compared.", "properties": {"density": {"bar": "met", "least_change_taken_as_resolved": "10%"}, "Young's modulus": {"bar": "missed, with an error in a change of 20%, against a bar of 13% and 44% for predicting no change", "least_change_taken_as_resolved": "22%"}, "refractive index": {"bar": "missed, with an error in a change of 11%, against a bar of 3.5% and 22% for predicting no change", "least_change_taken_as_resolved": "13%"}, "mean bond length": {"bar": "missed, with an error in a change of 2.7% among films, against a bar of 2% and 22% for predicting no change", "least_change_taken_as_resolved": "4%"}, "mean coordination number": {"bar": "missed, with an error in a change of 13% (15% among films), against a bar of 10% and 69% for predicting no change", "least_change_taken_as_resolved": "17%"}}, "failed": {"Tauc gap, between like materials": "an error in a change of 29%, against a bar of 9% and 24% for predicting no change"}}, "atoms_in_the_cell": {"Sb": 40, "Se": 60}, "density_g_per_cm3": 5.151, "youngs_modulus_gpa": 16.178, "mean_coordination": 2.48, "mean_bond_length_angstrom": 2.638, "formation_energy_ev_per_atom": -0.19, "static_dielectric_constant": 25.096, "refractive_index": 3.232, "tauc_gap_ev": 1.396, "bulk_modulus_gpa": 14.956, "shear_modulus_gpa": 6.129, "electronic_dielectric_constant": 9.807, "hse06_gap_between_levels_at_gamma_ev": 1.244, "failures": [], "structure_from_the_learned_potential": {"cubic_cell_side_angstrom": 14.427, "positions_angstrom": {"Sb": [[13.881, 12.505, 6.008], [5.827, 10.117, 6.419], [11.336, 1.394, 10.573], [4.945, 2.138, 3.988], [6.124, 4.062, 8.606], [13.424, 1.877, 14.016], [5.182, 4.215, 12.554], [9.215, 5.167, 4.331], [5.031, 7.704, 9.425], [13.377, 7.871, 10.661], [5.1, 0.758, 0.322], [9.384, 8.427, 1.852], [0.843, 3.225, 7.838], [8.642, 7.104, 12.576], [8.368, 12.03, 0.137], [7.701, 10.795, 9.786], [3.589, 13.568, 6.595], [12.157, 5.163, 12.263], [0.106, 0.314, 3.126], [2.653, 13.245, 13.276], [3.877, 11.286, 10.03], [0.998, 9.268, 3.7], [9.203, 1.081, 3.487], [13.746, 6.81, 7.113], [11.014, 10.258, 4.618], [0.29, 10.657, 12.847], [1.709, 5.036, 11.468], [4.782, 8.969, 2.459], [3.813, 5.431, 3.539], [10.858, 12.035, 11.691], [14.393, 3.692, 4.285], [9.924, 14.322, 7.096], [11.438, 10.183, 8.315], [10.007, 3.144, 8.261], [11.848, 13.19, 1.067], [2.339, 0.511, 9.898], [12.715, 6.969, 1.946], [6.209, 12.78, 2.941], [8.839, 3.064, 13.477], [2.134, 6.769, 0.167]], "Se": [[11.599, 6.372, 4.269], [0.971, 7.498, 9.045], [4.018, 14.087, 2.514], [11.756, 12.753, 4.38], [1.307, 11.895, 4.361], [7.748, 7.059, 3.305], [2.757, 10.109, 12.117], [0.045, 1.551, 6.079], [7.752, 8.907, 14.312], [1.541, 2.475, 2.584], [0.006, 13.094, 1.063], [13.426, 9.991, 6.459], [5.88, 10.225, 11.501], [11.355, 0.359, 13.362], [9.169, 3.42, 2.383], [8.873, 10.7, 3.017], [7.381, 8.457, 8.526], [5.815, 12.492, 7.622], [8.425, 13.022, 12.113], [4.512, 11.123, 4.271], [2.432, 9.749, 1.54], [2.661, 1.331, 13.888], [7.772, 5.306, 14.293], [3.481, 6.764, 12.222], [8.409, 5.088, 7.724], [12.003, 4.01, 0.127], [1.809, 12.78, 8.366], [0.525, 13.393, 11.859], [13.007, 4.567, 8.198], [3.974, 1.322, 7.906], [11.406, 7.576, 8.211], [11.567, 10.959, 13.932], [9.823, 9.717, 10.858], [5.939, 4.499, 4.732], [1.508, 4.275, 13.942], [12.016, 14.071, 8.684], [3.912, 7.791, 4.622], [14.352, 7.898, 13.165], [9.452, 10.697, 6.719], [9.861, 4.3, 11.32], [5.535, 2.955, 1.596], [13.637, 10.486, 10.508], [1.704, 4.825, 5.959], [5.809, 11.675, 0.551], [13.583, 2.434, 11.197], [8.335, 1.191, 8.748], [3.659, 9.367, 7.679], [12.379, 1.504, 2.316], [8.064, 0.15, 1.187], [10.687, 2.146, 5.919], [11.09, 7.36, 13.308], [6.574, 5.495, 10.741], [7.027, 0.868, 4.955], [6.766, 2.08, 12.201], [0.645, 6.234, 2.787], [4.735, 5.95, 7.533], [4.663, 6.36, 1.234], [4.325, 13.801, 11.225], [3.548, 3.337, 10.628], [13.201, 9.571, 2.306]]}}, "structure_relaxed_by_dft": {"cubic_cell_side_angstrom": 14.577, "positions_angstrom": {"Sb": [[13.912, 12.63, 5.966], [5.874, 10.273, 6.432], [11.544, 1.44, 10.84], [5.014, 2.162, 4.013], [6.126, 4.117, 8.769], [13.53, 1.971, 14.263], [5.223, 4.348, 12.704], [9.392, 5.252, 4.412], [5.091, 7.816, 9.504], [13.506, 7.941, 10.777], [5.164, 0.771, 0.307], [9.49, 8.474, 1.834], [0.849, 3.334, 7.877], [8.719, 7.176, 12.719], [8.544, 12.273, 0.208], [7.817, 10.86, 9.817], [3.615, 13.744, 6.669], [12.245, 5.244, 12.423], [14.518, 0.326, 3.186], [2.748, 13.4, 13.364], [3.964, 11.414, 10.071], [1.037, 9.391, 3.736], [9.28, 1.102, 3.635], [13.88, 6.891, 7.2], [11.084, 10.265, 4.591], [0.384, 10.775, 12.865], [1.727, 5.052, 11.583], [4.811, 9.047, 2.508], [3.889, 5.486, 3.501], [11.004, 12.082, 11.819], [14.509, 3.738, 4.358], [10.105, 14.452, 7.396], [11.568, 10.266, 8.302], [10.061, 3.196, 8.417], [11.976, 13.312, 1.022], [2.323, 0.482, 9.955], [12.874, 7.026, 2.005], [6.306, 12.934, 3.013], [8.862, 3.135, 13.618], [2.141, 6.835, 0.125]], "Se": [[11.756, 6.428, 4.327], [0.948, 7.586, 9.142], [4.119, 14.242, 2.517], [11.828, 12.775, 4.29], [1.302, 11.976, 4.438], [7.89, 7.036, 3.267], [2.777, 10.155, 12.071], [0.078, 1.584, 6.208], [7.863, 8.998, 14.455], [1.442, 2.409, 2.642], [14.569, 13.378, 1.031], [13.549, 10.122, 6.48], [5.977, 10.41, 11.553], [11.452, 0.454, 13.505], [9.247, 3.444, 2.528], [8.941, 10.723, 3.048], [7.471, 8.521, 8.633], [5.849, 12.637, 7.656], [8.6, 13.142, 12.311], [4.543, 11.226, 4.322], [2.482, 9.885, 1.596], [2.704, 1.312, 14.052], [7.811, 5.391, 14.442], [3.48, 6.813, 12.34], [8.392, 5.014, 7.728], [12.07, 4.094, 0.143], [1.82, 12.933, 8.406], [0.591, 13.476, 11.965], [13.106, 4.623, 8.182], [4.007, 1.312, 8.033], [11.53, 7.663, 8.263], [11.803, 11.073, 14.072], [9.931, 9.799, 10.957], [5.977, 4.548, 4.718], [1.515, 4.346, 14.092], [12.263, 14.324, 8.952], [3.971, 7.83, 4.647], [14.512, 7.95, 13.213], [9.558, 10.723, 6.697], [9.929, 4.37, 11.483], [5.601, 2.968, 1.614], [13.722, 10.565, 10.589], [1.693, 4.904, 5.954], [6.005, 11.831, 0.606], [13.774, 2.499, 11.426], [8.498, 1.153, 8.999], [3.738, 9.482, 7.735], [12.383, 1.481, 2.273], [8.08, 0.172, 1.323], [10.767, 2.064, 6.09], [11.188, 7.441, 13.44], [6.632, 5.597, 10.858], [7.066, 0.905, 5.062], [6.788, 2.164, 12.36], [0.624, 6.188, 2.766], [4.848, 6.038, 7.61], [4.701, 6.48, 1.212], [4.344, 13.984, 11.288], [3.602, 3.379, 10.799], [13.4, 9.618, 2.33]]}}, "run_times": ["melt and quench on a learned NEP in LAMMPS, and an anneal on PET-MAD-S 1.6, 6 runs (100 atoms): 774 to 1,370 s each on 4 vCPUs (AMD EPYC, Intel Xeon).", "r²SCAN+rVV10 relaxation in VASP, 6 runs (100 atoms): 333 to 1,267 s each on 16 vCPUs (AMD EPYC, Intel Xeon).", "r²SCAN response to a field in VASP, 3 runs (100 atoms): 1,428 to 6,536 s each on 16 vCPUs (AMD EPYC, Intel Xeon).", "r²SCAN+rVV10 force constants in VASP, 3 runs (100 atoms): 419 to 495 s each on 16 vCPUs (AMD EPYC, Intel Xeon).", "r²SCAN+rVV10 elastic constants in VASP, 6 runs (100 atoms): 641 to 1,276 s each on 16 vCPUs (AMD EPYC, Intel Xeon).", "HSE06 levels in VASP, 4 runs (100 atoms): 137 to 197 s each on 16 vCPUs (AMD EPYC, Intel Xeon).", "r²SCAN optical spectrum in VASP, 4 runs (100 atoms): 421 to 654 s each on 16 vCPUs (AMD EPYC, Intel Xeon).", "r²SCAN response to a field in VASP, with no result: 73 s on 16 vCPUs (Intel Xeon)."]}